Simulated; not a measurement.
{"formula": "AgBiSe2", "space_group": "R-3m", "property": "elastic stiffness", "method": {"name": "r²SCAN, from the stresses under strains of about 1% with the atoms relaxed, at 0 K", "program": "dft", "known_error": "In our tests of r²SCAN on semiconductors and insulators without moments, the bulk modulus was typically 6% from the measured one (167 crystals), and the shear modulus 4%, mostly too high (57)."}, "notes": ["The constants are the independent ones, in Voigt's notation, with x along a and y in the plane of a and b.", "The first three moduli are a polycrystal's, as Hill's means of Reuss's and Voigt's bounds, and they give the sound speeds and the Debye temperature. The hydrostatic bulk modulus is a single crystal's, in the limit of zero pressure. The minimum conductivity is Cahill's estimate of what vibrations alone would carry in the same solid fully disordered, at high temperature, and isn't the crystal's.", "An elastically stable crystal can still have unstable vibrations.", "The values leave out spin–orbit coupling.", "The remaining notes are on the crystal's structure and ground state.", "A measured crystal that otherwise matches it is reported with a distortion to a lower symmetry, which the calculated one lacks.", "r²SCAN puts Cu's and Ag's filled d levels too high, so such a compound's gap is typically 0.6 to 1.1 eV too narrow, and can close.", "With spin–orbit coupling a gap in r²SCAN is usually too narrow, so it needn't be nearer the real one than the gap without."], "caution": "The crystal's structure or ground state is in some doubt; see the notes after the results.", "structure": {"cell": {"a": 4.172, "c": 19.783}, "sites": [["Ag", "3a", 0, 0, 0], ["Bi", "3b", 0, 0, 0.5], ["Se", "6c", 0, 0, 0.2538]], "relaxed_in": "r²SCAN", "starting_structure": "a calculated one from the Materials Project"}, "values": {"bulk_modulus_GPa": 61.3, "shear_modulus_GPa": 20.0, "young_modulus_GPa": 54.2, "poisson_ratio": 0.35, "elastically_stable": true, "elastic_constants_GPa": {"C11": 98.0, "C12": 47.4, "C13": 47.4, "C33": 75.7, "C44": 17.2, "C14": 3.1}, "density_g_per_cm3": 7.93, "hydrostatic_bulk_modulus_GPa": 60.8, "bulk_modulus_bounds_GPa": [60.8, 61.8], "shear_modulus_bounds_GPa": [19.5, 20.6], "universal_anisotropy_index": 0.29, "bulk_over_shear_modulus": 3.06, "young_moduli_along_x_y_z_GPa": [62.8, 62.8, 44.8], "linear_compressibilities_along_x_y_z_per_TPa": [4.34, 4.34, 7.77], "longitudinal_sound_speed_km_per_s": 3.33, "transverse_sound_speed_km_per_s": 1.59, "mean_sound_speed_km_per_s": 1.79, "debye_temperature_K": 182, "minimum_lattice_thermal_conductivity_W_per_m_K": 0.43}, "measured": ["Measured on AgBiSe2 (P-3m1): density 7.95 g/cm³ (300 K, X-ray density).", "Measured on AgBiSe2 (room-temperature phase, hexagonal, P-3m1): density 7.94 g/cm³ (298 K, X-ray).", "Measured on AgBiSe2 (alloy, Fm-3m): longitudinal speed of sound 2.889 km/s (ultrasonic measurement).", "Measured on AgBiSe2 (alloy, Fm-3m): mean speed of sound 1.636 km/s (Debye average of measured ultrasonic speeds).", "Measured on AgBiSe2 (alloy, Fm-3m): transverse speed of sound 1.459 km/s (ultrasonic measurement)."], "ground_state": {"method": "r²SCAN", "program": "dft", "energy_above_hull_meV_per_atom": 0, "magnetic_order": "none"}, "notes_on_the_results": {"notes": ["The remaining notes are on the crystal's structure and ground state.", "Learned potentials relaxed some other structures of this formula and put them higher, and DFT didn't calculate them, so one may still be lower."]}, "run_times": {"this_property": ["r²SCAN relaxation in a fixed cell for the elastic constants, 4 runs (4 atoms, 18×18×18 k-mesh): from 90 s (3 steps) to 2.2 min (4 steps) on 16 vCPUs (AMD EPYC), summing to 7.5 min."]}}